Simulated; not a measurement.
{"series": "dissociative adsorption, as the face changes (reaction: SiH₄(g) → SiH₃* + H*; crystal: AlN; cover of the other sites: none)", "what_changes": "the face", "about": "These values are gathered from the members' own records, and the series may have further members that aren't given here. A pair of members is compared in the methods that have both. The methods disagree on it if two put it in opposite orders, each by more than any stated margin, and it's otherwise too close to tell if one is within that margin. Signs are counted likewise. A percentage is null where the mean size is within the margin. Agreement between methods doesn't show that they're right.", "quantities": [{"quantity": "the barrier from the lowest earlier minimum on the surface to the saddle, in eV", "methods_and_checks": ["Plane-wave PAW DFT on slabs in the DFT code, with no zero-point terms. A learned potential proposed the structures, r²SCAN+rVV10 converged them, and any other method is a single point on those. This sort of step missed our check against measurements. Against 3 measured activation energies of hydrides' and HCl's sticking on Si(001) and Ge(001), with zero-point terms added and the lowest of our mechanisms for each, r²SCAN+rVV10 was off by 0.33 eV on average (98% of their mean size), and too low in each. On the same structures the error was 0.26 eV (77%) in HSE06-D3(BJ), 0.21 eV (62%) in rev-vdW-DF2, 0.19 eV (57%) in RPBE. An apparent activation energy of sticking is only a rough measure of the saddle's energy from the gas. RPBE has no dispersion term, so can put a state that dispersion binds, as it does a large adsorbed molecule, far too high. The methods' agreement is therefore also counted without it."], "members": [{"member": "(000-1)-2×2 with metal adatoms, at an adatom and the nearest rest atom (bare Al and bare N)", "note": "Its own record lists a doubt. Its reaction energy is for the product in which SiH₃ goes to the N rest atom and H to the Al adatom, and its other values are for a path on which SiH₃ goes to the Al adatom and H to the N rest atom.", "r²SCAN+rVV10": 0.19, "HSE06-D3(BJ)": 0.15, "rev-vdW-DF2": 0.13, "RPBE": 0.15, "ωB97M-V": 0.33}, {"member": "(10-10), at two bonded surface atoms (bare Al and bare N)", "r²SCAN+rVV10": 0.03, "HSE06-D3(BJ)": -0.01, "rev-vdW-DF2": 0.06, "RPBE": 0.1, "ωB97M-V": 0.05}, {"member": "(11-20), at two bonded surface atoms (bare Al and bare N)", "r²SCAN+rVV10": 0.07, "HSE06-D3(BJ)": 0.07, "rev-vdW-DF2": 0.07, "RPBE": 0.07, "ωB97M-V": 0.07}], "agreement": {"margin": 0.03, "all methods but RPBE": {"on_each_member's_sign": {"agree": 2, "disagree": 0, "too_close_to_tell": 1}, "on_each_pair's_order": {"agree": 2, "disagree": 0, "too_close_to_tell": 1}}, "all methods": {"on_each_member's_sign": {"agree": 2, "disagree": 0, "too_close_to_tell": 1}, "on_each_pair's_order": {"agree": 2, "disagree": 0, "too_close_to_tell": 1}}, "HSE06-D3(BJ) against r²SCAN+rVV10": {"on_each_member's_sign": {"agree": 2, "disagree": 0, "too_close_to_tell": 1}, "on_each_pair's_order": {"agree": 3, "disagree": 0}, "mean_difference": -0.0267, "mean_absolute_difference_as_percent_of_the_mean_size": 27.6, "mean_absolute_difference_in_changes_between_members_as_percent_of_their_mean_size": 25.0}, "rev-vdW-DF2 against r²SCAN+rVV10": {"on_each_member's_sign": {"agree": 2, "disagree": 0, "too_close_to_tell": 1}, "on_each_pair's_order": {"agree": 2, "disagree": 0, "too_close_to_tell": 1}, "mean_difference": -0.01, "mean_absolute_difference_as_percent_of_the_mean_size": 31.0, "mean_absolute_difference_in_changes_between_members_as_percent_of_their_mean_size": 56.2}, "ωB97M-V against r²SCAN+rVV10": {"on_each_member's_sign": {"agree": 2, "disagree": 0, "too_close_to_tell": 1}, "on_each_pair's_order": {"agree": 2, "disagree": 0, "too_close_to_tell": 1}, "mean_difference": 0.0533, "mean_absolute_difference_as_percent_of_the_mean_size": 55.2, "mean_absolute_difference_in_changes_between_members_as_percent_of_their_mean_size": 87.5}, "RPBE against r²SCAN+rVV10": {"on_each_member's_sign": {"agree": 2, "disagree": 0, "too_close_to_tell": 1}, "on_each_pair's_order": {"agree": 2, "disagree": 0, "too_close_to_tell": 1}, "mean_difference": 0.01, "mean_absolute_difference_as_percent_of_the_mean_size": 37.9, "mean_absolute_difference_in_changes_between_members_as_percent_of_their_mean_size": 68.8}}}, {"quantity": "the largest rise on the whole way from the reactants to the products, any desorption included, in eV", "methods_and_checks": ["Plane-wave PAW DFT on slabs in the DFT code, with no zero-point terms. A learned potential proposed the structures, r²SCAN+rVV10 converged them, and any other method is a single point on those. This sort of step missed our check against measurements. Against 3 measured activation energies of hydrides' and HCl's sticking on Si(001) and Ge(001), with zero-point terms added and the lowest of our mechanisms for each, r²SCAN+rVV10 was off by 0.33 eV on average (98% of their mean size), and too low in each. On the same structures the error was 0.26 eV (77%) in HSE06-D3(BJ), 0.21 eV (62%) in rev-vdW-DF2, 0.19 eV (57%) in RPBE. An apparent activation energy of sticking is only a rough measure of the saddle's energy from the gas. RPBE has no dispersion term, so can put a state that dispersion binds, as it does a large adsorbed molecule, far too high. The methods' agreement is therefore also counted without it."], "members": [{"member": "(000-1)-2×2 with metal adatoms, at an adatom and the nearest rest atom (bare Al and bare N)", "note": "Its own record lists a doubt. Its reaction energy is for the product in which SiH₃ goes to the N rest atom and H to the Al adatom, and its other values are for a path on which SiH₃ goes to the Al adatom and H to the N rest atom.", "r²SCAN+rVV10": 0.19, "HSE06-D3(BJ)": 0.15, "rev-vdW-DF2": 0.13, "RPBE": 0.15, "ωB97M-V": 0.33}, {"member": "(10-10), at two bonded surface atoms (bare Al and bare N)", "r²SCAN+rVV10": 0.03, "HSE06-D3(BJ)": -0.01, "rev-vdW-DF2": 0.06, "RPBE": 0.1, "ωB97M-V": 0.05}, {"member": "(11-20), at two bonded surface atoms (bare Al and bare N)", "r²SCAN+rVV10": 0.07, "HSE06-D3(BJ)": 0.07, "rev-vdW-DF2": 0.07, "RPBE": 0.07, "ωB97M-V": 0.07}], "agreement": {"margin": 0.03, "all methods but RPBE": {"on_each_member's_sign": {"agree": 2, "disagree": 0, "too_close_to_tell": 1}, "on_each_pair's_order": {"agree": 2, "disagree": 0, "too_close_to_tell": 1}}, "all methods": {"on_each_member's_sign": {"agree": 2, "disagree": 0, "too_close_to_tell": 1}, "on_each_pair's_order": {"agree": 2, "disagree": 0, "too_close_to_tell": 1}}, "HSE06-D3(BJ) against r²SCAN+rVV10": {"on_each_member's_sign": {"agree": 2, "disagree": 0, "too_close_to_tell": 1}, "on_each_pair's_order": {"agree": 3, "disagree": 0}, "mean_difference": -0.0267, "mean_absolute_difference_as_percent_of_the_mean_size": 27.6, "mean_absolute_difference_in_changes_between_members_as_percent_of_their_mean_size": 25.0}, "rev-vdW-DF2 against r²SCAN+rVV10": {"on_each_member's_sign": {"agree": 2, "disagree": 0, "too_close_to_tell": 1}, "on_each_pair's_order": {"agree": 2, "disagree": 0, "too_close_to_tell": 1}, "mean_difference": -0.01, "mean_absolute_difference_as_percent_of_the_mean_size": 31.0, "mean_absolute_difference_in_changes_between_members_as_percent_of_their_mean_size": 56.2}, "ωB97M-V against r²SCAN+rVV10": {"on_each_member's_sign": {"agree": 2, "disagree": 0, "too_close_to_tell": 1}, "on_each_pair's_order": {"agree": 2, "disagree": 0, "too_close_to_tell": 1}, "mean_difference": 0.0533, "mean_absolute_difference_as_percent_of_the_mean_size": 55.2, "mean_absolute_difference_in_changes_between_members_as_percent_of_their_mean_size": 87.5}, "RPBE against r²SCAN+rVV10": {"on_each_member's_sign": {"agree": 2, "disagree": 0, "too_close_to_tell": 1}, "on_each_pair's_order": {"agree": 2, "disagree": 0, "too_close_to_tell": 1}, "mean_difference": 0.01, "mean_absolute_difference_as_percent_of_the_mean_size": 37.9, "mean_absolute_difference_in_changes_between_members_as_percent_of_their_mean_size": 68.8}}}, {"quantity": "the saddle's energy from the gas, in eV", "methods_and_checks": ["Plane-wave PAW DFT on slabs in the DFT code, with no zero-point terms. A learned potential proposed the structures, r²SCAN+rVV10 converged them, and any other method is a single point on those. This sort of step missed our check against measurements. Against 3 measured activation energies of hydrides' and HCl's sticking on Si(001) and Ge(001), with zero-point terms added and the lowest of our mechanisms for each, r²SCAN+rVV10 was off by 0.33 eV on average (98% of their mean size), and too low in each. On the same structures the error was 0.26 eV (77%) in HSE06-D3(BJ), 0.21 eV (62%) in rev-vdW-DF2, 0.19 eV (57%) in RPBE. An apparent activation energy of sticking is only a rough measure of the saddle's energy from the gas. RPBE has no dispersion term, so can put a state that dispersion binds, as it does a large adsorbed molecule, far too high. The methods' agreement is therefore also counted without it."], "members": [{"member": "(000-1)-2×2 with metal adatoms, at an adatom and the nearest rest atom (bare Al and bare N)", "note": "Its own record lists a doubt. Its reaction energy is for the product in which SiH₃ goes to the N rest atom and H to the Al adatom, and its other values are for a path on which SiH₃ goes to the Al adatom and H to the N rest atom.", "r²SCAN+rVV10": -0.47, "HSE06-D3(BJ)": -0.65, "rev-vdW-DF2": -0.42, "RPBE": -0.02, "ωB97M-V": -0.35}, {"member": "(10-10), at two bonded surface atoms (bare Al and bare N)", "r²SCAN+rVV10": -0.51, "HSE06-D3(BJ)": -0.68, "rev-vdW-DF2": -0.41, "RPBE": 0.03, "ωB97M-V": -0.5}, {"member": "(11-20), at two bonded surface atoms (bare Al and bare N)", "r²SCAN+rVV10": -0.82, "HSE06-D3(BJ)": -0.97, "rev-vdW-DF2": -0.68, "RPBE": -0.07, "ωB97M-V": -0.7}], "agreement": {"margin": 0.03, "all methods but RPBE": {"on_each_member's_sign": {"agree": 3, "disagree": 0}, "on_each_pair's_order": {"agree": 2, "disagree": 0, "too_close_to_tell": 1}}, "all methods": {"on_each_member's_sign": {"agree": 1, "disagree": 0, "too_close_to_tell": 2}, "on_each_pair's_order": {"agree": 2, "disagree": 1}}, "HSE06-D3(BJ) against r²SCAN+rVV10": {"on_each_member's_sign": {"agree": 3, "disagree": 0}, "on_each_pair's_order": {"agree": 2, "disagree": 0, "too_close_to_tell": 1}, "mean_difference": -0.167, "mean_absolute_difference_as_percent_of_the_mean_size": 27.8, "mean_absolute_difference_in_changes_between_members_as_percent_of_their_mean_size": 8.6}, "rev-vdW-DF2 against r²SCAN+rVV10": {"on_each_member's_sign": {"agree": 3, "disagree": 0}, "on_each_pair's_order": {"agree": 2, "disagree": 0, "too_close_to_tell": 1}, "mean_difference": 0.0967, "mean_absolute_difference_as_percent_of_the_mean_size": 16.1, "mean_absolute_difference_in_changes_between_members_as_percent_of_their_mean_size": 25.7}, "ωB97M-V against r²SCAN+rVV10": {"on_each_member's_sign": {"agree": 3, "disagree": 0}, "on_each_pair's_order": {"agree": 3, "disagree": 0}, "mean_difference": 0.0833, "mean_absolute_difference_as_percent_of_the_mean_size": 13.9, "mean_absolute_difference_in_changes_between_members_as_percent_of_their_mean_size": 31.4}, "RPBE against r²SCAN+rVV10": {"on_each_member's_sign": {"agree": 1, "disagree": 0, "too_close_to_tell": 2}, "on_each_pair's_order": {"agree": 2, "disagree": 1}, "mean_difference": 0.58, "mean_absolute_difference_as_percent_of_the_mean_size": 96.7, "mean_absolute_difference_in_changes_between_members_as_percent_of_their_mean_size": 85.7}}}, {"quantity": "the adsorption energy, in eV", "methods_and_checks": ["Plane-wave PAW DFT on slabs in the DFT code, with no zero-point terms. A learned potential proposed the structures, r²SCAN+rVV10 converged them, and any other method is a single point on those. This sort of step missed our check against measurements. Against 3 measured activation energies of hydrides' and HCl's sticking on Si(001) and Ge(001), with zero-point terms added and the lowest of our mechanisms for each, r²SCAN+rVV10 was off by 0.33 eV on average (98% of their mean size), and too low in each. On the same structures the error was 0.26 eV (77%) in HSE06-D3(BJ), 0.21 eV (62%) in rev-vdW-DF2, 0.19 eV (57%) in RPBE. An apparent activation energy of sticking is only a rough measure of the saddle's energy from the gas. RPBE has no dispersion term, so can put a state that dispersion binds, as it does a large adsorbed molecule, far too high. The methods' agreement is therefore also counted without it."], "members": [{"member": "(000-1)-2×2 with metal adatoms, at an adatom and the nearest rest atom (bare Al and bare N)", "note": "Its own record lists a doubt. Its reaction energy is for the product in which SiH₃ goes to the N rest atom and H to the Al adatom, and its other values are for a path on which SiH₃ goes to the Al adatom and H to the N rest atom.", "r²SCAN+rVV10": -0.66, "HSE06-D3(BJ)": -0.8, "rev-vdW-DF2": -0.55, "RPBE": -0.17, "ωB97M-V": -0.68}, {"member": "(10-10), at two bonded surface atoms (bare Al and bare N)", "r²SCAN+rVV10": -0.54, "HSE06-D3(BJ)": -0.67, "rev-vdW-DF2": -0.47, "RPBE": -0.07, "ωB97M-V": -0.55}, {"member": "(11-20), at two bonded surface atoms (bare Al and bare N)", "r²SCAN+rVV10": -0.89, "HSE06-D3(BJ)": -1.04, "rev-vdW-DF2": -0.75, "RPBE": -0.14, "ωB97M-V": -0.77}], "agreement": {"margin": 0.03, "all methods but RPBE": {"on_each_member's_sign": {"agree": 3, "disagree": 0}, "on_each_pair's_order": {"agree": 3, "disagree": 0}}, "all methods": {"on_each_member's_sign": {"agree": 3, "disagree": 0}, "on_each_pair's_order": {"agree": 2, "disagree": 0, "too_close_to_tell": 1}}, "HSE06-D3(BJ) against r²SCAN+rVV10": {"on_each_member's_sign": {"agree": 3, "disagree": 0}, "on_each_pair's_order": {"agree": 3, "disagree": 0}, "mean_difference": -0.14, "mean_absolute_difference_as_percent_of_the_mean_size": 20.1, "mean_absolute_difference_in_changes_between_members_as_percent_of_their_mean_size": 5.7}, "rev-vdW-DF2 against r²SCAN+rVV10": {"on_each_member's_sign": {"agree": 3, "disagree": 0}, "on_each_pair's_order": {"agree": 3, "disagree": 0}, "mean_difference": 0.107, "mean_absolute_difference_as_percent_of_the_mean_size": 15.3, "mean_absolute_difference_in_changes_between_members_as_percent_of_their_mean_size": 20.0}, "ωB97M-V against r²SCAN+rVV10": {"on_each_member's_sign": {"agree": 3, "disagree": 0}, "on_each_pair's_order": {"agree": 3, "disagree": 0}, "mean_difference": 0.03, "mean_absolute_difference_as_percent_of_the_mean_size": 7.2, "mean_absolute_difference_in_changes_between_members_as_percent_of_their_mean_size": 40.0}, "RPBE against r²SCAN+rVV10": {"on_each_member's_sign": {"agree": 3, "disagree": 0}, "on_each_pair's_order": {"agree": 2, "disagree": 0, "too_close_to_tell": 1}, "mean_difference": 0.57, "mean_absolute_difference_as_percent_of_the_mean_size": 81.8, "mean_absolute_difference_in_changes_between_members_as_percent_of_their_mean_size": 80.0}}}, {"quantity": "the reaction energy, in eV", "methods_and_checks": ["Plane-wave PAW DFT on slabs in the DFT code, with no zero-point terms. A learned potential proposed the structures, r²SCAN+rVV10 converged them, and any other method is a single point on those. This sort of step missed our check against measurements. Against 3 measured activation energies of hydrides' and HCl's sticking on Si(001) and Ge(001), with zero-point terms added and the lowest of our mechanisms for each, r²SCAN+rVV10 was off by 0.33 eV on average (98% of their mean size), and too low in each. On the same structures the error was 0.26 eV (77%) in HSE06-D3(BJ), 0.21 eV (62%) in rev-vdW-DF2, 0.19 eV (57%) in RPBE. An apparent activation energy of sticking is only a rough measure of the saddle's energy from the gas. RPBE has no dispersion term, so can put a state that dispersion binds, as it does a large adsorbed molecule, far too high. The methods' agreement is therefore also counted without it."], "members": [{"member": "(000-1)-2×2 with metal adatoms, at an adatom and the nearest rest atom (bare Al and bare N)", "note": "Its own record lists a doubt. In RPBE another of its products lies lower. Its reaction energy is for the product in which SiH₃ goes to the N rest atom and H to the Al adatom, and its other values are for a path on which SiH₃ goes to the Al adatom and H to the N rest atom.", "r²SCAN+rVV10": -3.06, "HSE06-D3(BJ)": -3.36, "rev-vdW-DF2": -2.85, "RPBE": -2.27, "ωB97M-V": -3.28}, {"member": "(10-10), at two bonded surface atoms (bare Al and bare N)", "r²SCAN+rVV10": -2.58, "HSE06-D3(BJ)": -2.77, "rev-vdW-DF2": -2.38, "RPBE": -1.75, "ωB97M-V": -2.61}, {"member": "(11-20), at two bonded surface atoms (bare Al and bare N)", "r²SCAN+rVV10": -1.76, "HSE06-D3(BJ)": -1.92, "rev-vdW-DF2": -1.58, "RPBE": -0.88, "ωB97M-V": -1.78}], "agreement": {"margin": 0.03, "all methods but RPBE": {"on_each_member's_sign": {"agree": 3, "disagree": 0}, "on_each_pair's_order": {"agree": 3, "disagree": 0}}, "all methods": {"on_each_member's_sign": {"agree": 3, "disagree": 0}, "on_each_pair's_order": {"agree": 3, "disagree": 0}}, "HSE06-D3(BJ) against r²SCAN+rVV10": {"on_each_member's_sign": {"agree": 3, "disagree": 0}, "on_each_pair's_order": {"agree": 3, "disagree": 0}, "mean_difference": -0.217, "mean_absolute_difference_as_percent_of_the_mean_size": 8.8, "mean_absolute_difference_in_changes_between_members_as_percent_of_their_mean_size": 10.8}, "rev-vdW-DF2 against r²SCAN+rVV10": {"on_each_member's_sign": {"agree": 3, "disagree": 0}, "on_each_pair's_order": {"agree": 3, "disagree": 0}, "mean_difference": 0.197, "mean_absolute_difference_as_percent_of_the_mean_size": 8.0, "mean_absolute_difference_in_changes_between_members_as_percent_of_their_mean_size": 2.3}, "ωB97M-V against r²SCAN+rVV10": {"on_each_member's_sign": {"agree": 3, "disagree": 0}, "on_each_pair's_order": {"agree": 3, "disagree": 0}, "mean_difference": -0.09, "mean_absolute_difference_as_percent_of_the_mean_size": 3.6, "mean_absolute_difference_in_changes_between_members_as_percent_of_their_mean_size": 15.4}, "RPBE against r²SCAN+rVV10": {"on_each_member's_sign": {"agree": 3, "disagree": 0}, "on_each_pair's_order": {"agree": 3, "disagree": 0}, "mean_difference": 0.833, "mean_absolute_difference_as_percent_of_the_mean_size": 33.8, "mean_absolute_difference_in_changes_between_members_as_percent_of_their_mean_size": 6.9}}}]}